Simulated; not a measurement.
{"formula": "Y2Mg2Cu15", "space_group": "R-3m", "property": "Bader charges", "method": {"name": "r²SCAN, with Bader's analysis of the density", "program": "our DFT code", "known_error": "In our tests on over 100 crystals, our DFT code's and VASP's mean charges of an element differed by 0.01 e in the median, and by about 0.3 e at most, in perchlorates, where our DFT code's match a calculation with all the electrons."}, "notes": ["Sites are numbered by element in the order of the structure's list, and are given only where an element's atoms differ by 0.05 e or more.", "A Bader charge is not an oxidation state: in a salt it's usually smaller, and in an alloy it also counts how the atoms share the space.", "Our own script averages the atoms' charges, and gives any maximum of the density on a bond between two like atoms of a non-metal or metalloid to those atoms.", "Electrons between the atoms, as in an electride, count as an atom's unless the density has a maximum there."], "values": {"mean_charges_e": {"Y": 1.73, "Mg": 1.51, "Cu": -0.43}, "charges_of_unlike_sites_e": {"Cu1": -0.52, "Cu2": -0.39, "Cu3": -0.43}, "mean_basin_volumes_Å3": {"Y": 15.3, "Mg": 5.9, "Cu": 15.0}}, "structure": {"cell": {"a": 8.549, "c": 12.64}, "sites": [["Y", "6c", 0, 0, 0.3524], ["Mg", "6c", 0, 0, 0.1045], ["Cu", "9d", 0.5, 0, 0.5], ["Cu", "18f", 0.3005, 0, 0], ["Cu", "18h", 0.1648, 0.8352, 0.4876]], "relaxed_in": "r²SCAN", "starting_structure": "a calculated one from the Alexandria database"}, "ground_state": {"method": "r²SCAN", "program": "our DFT code", "energy_above_hull_meV_per_atom": 45, "magnetic_order": "none"}, "run_times": {"this_property": ["Our DFT code, r²SCAN single point with Bader charges (19 atoms, 400 k-points): 38 s on 16 vCPUs (Intel Xeon)."]}}